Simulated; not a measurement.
{"formula": "La3MgO", "space_group": "Pm-3m", "property": "phonon-limited electrical resistivity", "method": {"name": "Harmonic phonons and their coupling to the electrons by linear response in r²SCAN, without spin–orbit coupling, and then the Boltzmann equation, whose result our own script scales to the converged plasma energy", "program": "dft", "known_error": "In our tests it gave 0.35 to 1.6 times the measured resistivities of 37 compounds, and typically 0.85 times."}, "notes": ["The mesh of phonons stands for a supercell 15 Å wide. The electrons' smearing of 0.4 eV, with which the phonons were calculated, can hide a weak charge-density wave. For the sums over the Fermi surface, the phonons and their coupling were interpolated onto a much denser mesh.", "The wire is a square one along an edge of the cubic cell, whose walls scatter every electron diffusely. Wires in other directions may differ: in our two tests on cubic metals, they gave up to 7% more in NiAl, and about twice as much in ReO₃.", "In our tests on 20 superconductors, λ in r²SCAN was typically 1.5 times the value inferred from experiment."], "caution": "Some of these results are doubtful; see the notes after them.", "structure": {"cell": {"a": 5.1}, "sites": [["La", "3c", 0, 0.5, 0.5], ["Mg", "1a", 0, 0, 0], ["O", "1b", 0.5, 0.5, 0.5]], "relaxed_in": "r²SCAN+rVV10", "starting_structure": "a calculated one from the Alexandria database"}, "values": {"resistivity_300K_microohm_cm": 26, "resistivity_rise_300K_percent_per_K": 0.35, "resistivity_77K_microohm_cm": 5.0, "resistivity_of_8nm_wire_along_best_of_three_axes_300K_microohm_cm": 35, "current_weighted_mean_free_path_300K_nm": 5.4, "drude_lifetime_300K_fs": 9.8, "electronic_thermal_conductivity_by_wiedemann_franz_300K_W_per_m_K": 28, "plasma_energy_eV": 4.4, "root_mean_square_fermi_speed_1e6_m_per_s": 0.53, "states_of_both_spins_at_fermi_level_per_eV_per_atom": 0.71, "electron_phonon_coupling_lambda": 0.44, "transport_electron_phonon_coupling": 0.43, "phonon_energy_below_which_half_of_the_transport_coupling_lies_meV": 10, "phonon_energy_below_which_half_of_the_resistivity_at_77K_lies_meV": 10}, "ground_state": {"method": "r²SCAN+rVV10", "program": "dft", "energy_above_hull_meV_per_atom": 0, "magnetic_order": "none"}, "notes_on_the_results": {"notes": ["The values aren't for the structure given, but for the one to which it relaxes again in r²SCAN without dispersion forces, where its volume is 1.4% larger.", "In μΩ cm, the resistivity is 1207 times the transport coupling, λ_tr, over the square of the plasma energy in eV, times 0.97 for how fully 300 K excites the phonons, and times 0.99 for the rest: the current favours the states that scatter least, and the bands change within kT of the Fermi level. The rise with temperature and the value at 77 K are by Ziman's formula, which at 77 K lay 10 to 80% above the full Boltzmann equation in our tests.", "The mean free path isn't scaled to the converged plasma energy, and its convergence with the mesh for the Fermi surface wasn't checked. With an eighth of the points on the mesh for the Fermi surface, the resistivity comes out within 1%, and the wire's differs by under 1%. The full mesh's density of states is within 3% of the converged one. The phonons' own mesh wasn't refined. The phonons were calculated directly at none of the wavevectors that would double the primitive cell, so an instability there could be missed."]}, "run_times": {"this_property": ["r²SCAN single point, 2 runs (5 atoms): 7 s (5×5×5 k-mesh) and 12 s (686 k-points) on 4 vCPUs.", "r²SCAN relaxation (5 atoms, 250 k-points, 4 steps): 9 s on 4 vCPUs (Intel Xeon Platinum 8175M).", "r²SCAN DFPT electron–phonon coupling with its ground state, Boltzmann resistivity and Eliashberg equations (5 atoms, 6×6×6 k-mesh, 3×3×3 q-mesh, 16×16×16 fine k- and q-mesh): 4.4 min on 16 vCPUs (AMD EPYC).", "Together these used 73 vCPU-minutes."]}}